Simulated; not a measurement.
{"material": "amorphous SiO₂/largely crystalline HfO₂ with an oxide layer of 75% Ti and 25% Pr", "family": "dipole layers between amorphous silica and largely crystalline hafnia", "design": {"dopant": "Ti", "codopant": "Pr", "share": 25}, "added_cations_1e14_per_cm2": {"Pr": 1.81, "Ti": 5.44}, "method": "Learned potentials made this structure. NEP89 quenched the two films, and PET-MAD relaxed them, and then, with every mass set to 25 u, melted the middle of the stack at 5000 K, held it at 3200 K for 4.5 ps, cooled it to 1400 K in 9 ps and then to 100 K, and relaxed it. r²SCAN in our DFT code at 500 eV (PAW, Γ point, dipole correction) then relaxed it for up to 12 steps, towards 0.12 eV/Å. Atoms tagged 0 stayed where the potentials put them, and those tagged 2 moved as one body. The undoped stacks' and crystalline oxides' values were calculated beforehand in our DFT code, with the same PAW files. A threshold shift is the vacuum step of a blank, which is the same stack with a layer of HfO₂, less this stack's. The learned potential is poor for open 4f shells, so it melted La in place of Pr, and only the DFT relaxation tells the two apart. There Pr is trivalent, with its 4f electrons held in the core, so their levels are left out of the gap.", "check_against_measurements": "This method missed its check: for six elements, differences between mean shifts were 0.32 V off, where 0.25 was allowed and predicting no change gives 0.44. That supports a large change's direction, and not its size. The other quantities are unchecked. No measured shift was compared for Pr. Measured with Ti alone, in other stacks: about +0.25 V for 1 nm of its oxide (Maeng et al., Applied Physics Letters 96, 082905, 2010).", "limits": "There is no silicon channel, gate metal or fixed charge, and the layer was put at the interface by hand. The potentials have no explicit long-range electrostatics. PET-MAD's energies favour large dipoles more than r²SCAN's do, so it probably exaggerates differences between layers. The slab's free faces can set its gap. The melt's height is fixed by an assumed volume for each oxide, which the added thickness mostly repeats.", "note": "This is one small glass. Its step scatters from glass to glass by 0.6 to 1.2 V, depending on the layer, so only the mean of many is a prediction. A state's shares are as our DFT code divides it among the atoms, and another division would give other shares.", "caution": "Some of these results are doubtful; see the notes after them.", "zero_of_the_shifts": "The blank only adds HfO₂ to HfO₂, which should shift nothing, yet its vacuum step lies 0.26 ± 0.05 V from that of the stack with no layer, for an unknown cause. So the zero of these shifts is unsure by about that much, and those from the blank were mostly more negative than the measured ones. This layer's mean shift is negative from the blank and positive from the stack with no layer, so the calculation doesn't show which way it moves a threshold.", "threshold_shift_of_all_cells_V": {"mean": -0.144, "standard_error": 0.068, "cells": 127, "mean_from_the_stack_with_no_layer": 0.122}, "r2SCAN": {"vacuum_step_hafnia_less_silica_eV": -1.34, "slab_gap_eV": 2.964, "highest_filled_state_shares": {"O": 0.95, "Si": 0.0, "Hf": 0.05, "Ti": 0.0, "Pr": 0.0}, "lowest_empty_state_shares": {"O": 0.21, "Si": 0.0, "Hf": 0.03, "Ti": 0.76, "Pr": 0.0}, "threshold_shift_V": -0.304, "largest_force_left_eV_per_angstrom": 0.106, "dopants": {"Pr": {"effective_coordination_number": 5.85, "oxygen_bond_angstrom": 2.463, "share_of_its_oxygens_on_Si": 0.18, "share_of_its_oxygens_on_Hf": 0.91}, "Ti": {"effective_coordination_number": 4.32, "oxygen_bond_angstrom": 1.865, "share_of_its_oxygens_on_Si": 0.39, "share_of_its_oxygens_on_Hf": 0.57}}, "Si_O_Si_bridges": 41, "oxygens_on_one_Si": 14, "O_O_bonds": 0}, "structure_from_the_learned_potentials": {"cell_angstrom": [10.5, 10.5, 29.0], "elements": "O Si Si O O Si Si O O Si O O Si O O O O O Si O O O O O O O O O Si O O Si O O O Si Si O O O Si O O O Si O O Si O O Si Si Si O Si O O O O Si O O Si Si Si O Si Si O O O O O O Hf O Hf Hf O O O O Hf Hf O Hf O O O O O O Hf Hf O O Hf Hf O O Hf O O Hf Hf O O O O Hf Hf O O Hf O O Hf O O O O O Hf O O Hf O Hf O Hf O O O O Hf O O O Hf O O O O Hf O O O O Ti O O O O Pr O O O O Pr Ti Ti Ti O Ti Ti O O", "tags": "01110100000101101000111101010101000000001111011110100011100101011101100111221122212122111222121122112212222111121121112212121211122222121122112111111111111111111111111", "positions_angstrom": [[0.079, 10.281, 7.63], [8.204, 1.714, 10.535], [5.053, 5.165, 10.611], [1.198, 3.844, 9.844], [1.404, 2.57, 7.426], [7.076, 3.832, 8.885], [5.028, 10.358, 6.994], [2.867, 2.865, 5.316], [10.083, 4.404, 7.649], [9.795, 4.608, 6.038], [2.537, 8.238, 8.398], [8.239, 3.047, 9.65], [1.362, 2.436, 5.804], [7.539, 5.0, 11.625], [4.281, 10.167, 10.898], [9.0, 10.304, 5.471], [5.938, 6.514, 10.412], [5.268, 10.115, 8.573], [1.043, 3.939, 8.226], [8.203, 4.44, 5.687], [8.63, 9.187, 9.127], [1.702, 10.269, 11.987], [2.09, 5.363, 12.2], [0.67, 8.92, 10.063], [4.459, 1.349, 6.69], [9.863, 0.702, 14.373], [0.972, 0.906, 5.414], [4.49, 3.384, 14.152], [0.024, 10.211, 5.992], [4.826, 4.98, 12.193], [4.045, 9.175, 6.461], [4.896, 4.968, 13.809], [6.815, 3.069, 7.47], [0.403, 8.743, 5.471], [2.076, 5.134, 7.831], [9.358, 0.05, 8.682], [3.682, 5.298, 8.053], [0.218, 3.483, 5.277], [10.279, 6.094, 5.588], [7.656, 1.917, 5.351], [3.33, 9.964, 12.219], [8.53, 7.218, 10.734], [5.758, 3.882, 9.859], [3.539, 5.69, 14.428], [0.621, 7.326, 6.211], [3.755, 5.39, 9.68], [8.539, 2.164, 12.033], [5.718, 10.236, 10.141], [6.69, 9.106, 10.833], [2.228, 7.192, 6.0], [8.276, 8.804, 10.654], [4.264, 2.882, 6.162], [7.805, 0.562, 6.216], [8.265, 0.832, 7.761], [0.672, 1.577, 14.831], [6.724, 1.033, 10.351], [7.665, 5.364, 8.91], [6.435, 10.212, 6.212], [4.238, 3.925, 7.419], [0.449, 9.236, 11.643], [4.31, 6.599, 7.299], [1.126, 6.453, 10.056], [3.308, 7.849, 7.009], [1.113, 5.092, 10.931], [1.141, 7.725, 9.074], [9.548, 0.947, 9.989], [7.058, 3.302, 5.899], [7.494, 6.056, 10.387], [0.541, 8.034, 12.731], [5.545, 3.432, 5.282], [0.199, 7.421, 7.796], [1.547, 2.495, 13.796], [9.841, 7.146, 20.008], [9.649, 1.834, 18.208], [4.153, 3.774, 22.197], [0.272, 3.777, 23.671], [5.486, 5.664, 19.357], [2.116, 7.027, 13.464], [5.569, 5.529, 21.714], [3.039, 5.524, 21.909], [2.713, 0.272, 23.719], [7.254, 1.578, 18.94], [6.817, 2.023, 23.297], [2.909, 3.804, 18.318], [8.29, 5.524, 21.909], [6.818, 9.022, 23.297], [8.795, 3.949, 14.127], [4.383, 0.4, 20.084], [6.895, 1.722, 14.113], [7.962, 7.272, 23.721], [5.522, 3.777, 23.669], [5.566, 2.027, 21.712], [3.189, 0.967, 16.888], [1.568, 9.021, 23.299], [6.894, 9.636, 18.111], [9.5, 3.753, 20.097], [1.568, 5.523, 23.3], [4.155, 7.274, 22.198], [1.612, 10.431, 19.835], [1.495, 3.662, 19.815], [1.568, 2.023, 23.297], [0.272, 0.276, 23.67], [2.724, 3.318, 16.184], [9.405, 3.774, 22.197], [9.404, 7.275, 22.197], [0.271, 7.278, 23.673], [0.317, 2.027, 21.714], [4.455, 2.276, 17.896], [9.487, 0.153, 20.03], [9.747, 4.713, 15.79], [0.266, 5.323, 19.48], [3.04, 9.023, 21.909], [7.985, 3.388, 16.434], [8.288, 3.39, 18.474], [7.963, 0.272, 23.72], [1.957, 1.883, 18.144], [3.347, 9.22, 19.596], [4.216, 3.832, 20.025], [2.713, 7.27, 23.722], [3.039, 2.025, 21.908], [4.33, 7.384, 19.944], [8.29, 9.024, 21.909], [6.903, 6.75, 16.058], [2.714, 3.773, 23.723], [9.768, 9.386, 17.738], [9.404, 0.274, 22.196], [6.798, 6.266, 17.968], [5.46, 2.138, 19.603], [9.603, 4.889, 17.839], [4.153, 0.274, 22.196], [5.521, 0.278, 23.67], [0.319, 5.528, 21.715], [8.29, 2.025, 21.907], [5.521, 7.277, 23.672], [0.154, 8.934, 19.535], [0.318, 9.027, 21.713], [6.645, 3.957, 19.459], [1.682, 0.558, 15.6], [6.818, 5.523, 23.299], [5.568, 9.027, 21.714], [1.813, 8.019, 18.91], [4.276, 5.312, 17.841], [7.964, 3.773, 23.722], [0.608, 1.773, 19.621], [9.302, 9.527, 11.721], [3.349, 8.433, 12.785], [6.14, 5.581, 14.598], [1.571, 7.805, 15.252], [6.233, 9.633, 16.466], [1.676, 5.443, 18.022], [3.564, 9.684, 17.668], [7.507, 8.693, 15.515], [5.019, 0.614, 15.782], [9.918, 8.898, 15.345], [8.9, 6.526, 15.631], [10.204, 4.779, 11.658], [7.992, 0.644, 16.381], [10.338, 2.651, 15.748], [2.995, 7.15, 16.958], [8.804, 3.947, 12.345], [8.46, 0.247, 18.267], [5.138, 1.599, 14.219], [1.002, 5.144, 14.871], [8.411, 1.986, 15.236], [2.368, 3.951, 14.587], [4.043, 0.558, 13.214], [5.275, 8.045, 16.346]]}, "structure_after_r2SCAN": {"cell_angstrom": [10.5, 10.5, 29.0], "elements": "O Si Si O O Si Si O O Si O O Si O O O O O Si O O O O O O O O O Si O O Si O O O Si Si O O O Si O O O Si O O Si O O Si Si Si O Si O O O O Si O O Si Si Si O Si Si O O O O O O Hf O Hf Hf O O O O Hf Hf O Hf O O O O O O Hf Hf O O Hf Hf O O Hf O O Hf Hf O O O O Hf Hf O O Hf O O Hf O O O O O Hf O O Hf O Hf O Hf O O O O Hf O O O Hf O O O O Hf O O O O Ti O O O O Pr O O O O Pr Ti Ti Ti O Ti Ti O O", "tags": "01110100000101101000111101010101000000001111011110100011100101011101100111221122212122111222121122112212222111121121112212121211122222121122112111111111111111111111111", "positions_angstrom": [[0.079, 10.281, 7.63], [8.162, 1.658, 10.559], [5.025, 5.111, 10.619], [1.186, 3.808, 9.835], [1.404, 2.57, 7.426], [7.054, 3.797, 8.902], [5.028, 10.358, 6.994], [2.867, 2.865, 5.316], [10.083, 4.404, 7.649], [9.795, 4.608, 6.038], [2.537, 8.238, 8.398], [8.199, 2.998, 9.681], [1.362, 2.436, 5.804], [7.505, 4.963, 11.667], [4.261, 10.036, 10.896], [9.0, 10.304, 5.471], [5.915, 6.461, 10.455], [5.268, 10.115, 8.573], [1.043, 3.939, 8.226], [8.203, 4.44, 5.687], [8.648, 9.168, 9.107], [1.686, 10.163, 12.013], [2.064, 5.276, 12.174], [0.67, 8.868, 10.082], [4.459, 1.349, 6.69], [9.822, 0.494, 14.288], [0.972, 0.906, 5.414], [4.443, 3.228, 14.117], [0.024, 10.211, 5.992], [4.781, 4.872, 12.189], [4.045, 9.175, 6.461], [4.846, 4.812, 13.803], [6.815, 3.069, 7.47], [0.403, 8.743, 5.471], [2.076, 5.134, 7.831], [9.358, 0.05, 8.682], [3.682, 5.298, 8.053], [0.218, 3.483, 5.277], [10.279, 6.094, 5.588], [7.656, 1.917, 5.351], [3.305, 9.829, 12.212], [8.523, 7.168, 10.714], [5.727, 3.835, 9.857], [3.496, 5.534, 14.429], [0.621, 7.326, 6.211], [3.746, 5.375, 9.676], [8.501, 2.093, 12.056], [5.694, 10.177, 10.145], [6.691, 9.045, 10.787], [2.228, 7.192, 6.0], [8.278, 8.753, 10.622], [4.264, 2.882, 6.162], [7.805, 0.562, 6.216], [8.265, 0.832, 7.761], [0.628, 1.372, 14.748], [6.677, 0.985, 10.392], [7.644, 5.322, 8.941], [6.435, 10.212, 6.212], [4.238, 3.925, 7.419], [0.427, 9.148, 11.663], [4.31, 6.599, 7.299], [1.122, 6.416, 10.04], [3.308, 7.849, 7.009], [1.081, 5.054, 10.913], [1.146, 7.7, 9.073], [9.521, 0.918, 10.007], [7.058, 3.302, 5.899], [7.472, 6.008, 10.422], [0.51, 7.939, 12.751], [5.545, 3.432, 5.282], [0.199, 7.421, 7.796], [1.485, 2.314, 13.72], [9.687, 6.886, 19.932], [9.557, 1.602, 18.138], [4.003, 3.506, 22.114], [0.121, 3.509, 23.588], [5.386, 5.404, 19.282], [2.084, 6.894, 13.473], [5.418, 5.261, 21.631], [2.889, 5.256, 21.826], [2.563, 0.005, 23.636], [7.142, 1.328, 18.847], [6.666, 1.755, 23.214], [2.8, 3.543, 18.249], [8.14, 5.256, 21.826], [6.667, 8.754, 23.214], [8.773, 3.814, 14.098], [4.243, 0.136, 19.99], [6.836, 1.5, 14.055], [7.812, 7.004, 23.638], [5.372, 3.509, 23.586], [5.416, 1.759, 21.629], [3.11, 0.678, 16.844], [1.418, 8.754, 23.216], [6.821, 9.393, 18.002], [9.368, 3.516, 20.02], [1.417, 5.255, 23.217], [4.004, 7.006, 22.115], [1.469, 10.157, 19.782], [1.366, 3.406, 19.727], [1.417, 1.755, 23.214], [0.122, 0.009, 23.588], [2.634, 3.051, 16.114], [9.255, 3.506, 22.114], [9.254, 7.008, 22.114], [0.121, 7.01, 23.59], [0.167, 1.76, 21.631], [4.359, 2.019, 17.813], [9.335, -0.118, 19.938], [9.725, 4.523, 15.758], [0.155, 5.08, 19.406], [2.89, 8.755, 21.826], [7.938, 3.156, 16.353], [8.177, 3.148, 18.4], [7.813, 0.005, 23.637], [1.882, 1.596, 18.103], [3.2, 8.96, 19.543], [4.083, 3.551, 19.952], [2.562, 7.003, 23.639], [2.889, 1.758, 21.825], [4.184, 7.111, 19.841], [8.139, 8.756, 21.826], [6.874, 6.548, 16.026], [2.563, 3.505, 23.64], [9.687, 9.148, 17.642], [9.253, 0.007, 22.113], [6.72, 6.023, 17.924], [5.344, 1.875, 19.521], [9.494, 4.651, 17.789], [4.003, 0.007, 22.113], [5.371, 0.01, 23.587], [0.168, 5.26, 21.632], [8.14, 1.757, 21.824], [5.371, 7.009, 23.59], [0.015, 8.66, 19.451], [0.168, 8.759, 21.63], [6.515, 3.688, 19.376], [1.629, 0.341, 15.509], [6.668, 5.255, 23.216], [5.418, 8.759, 21.631], [1.67, 7.732, 18.86], [4.186, 5.035, 17.773], [7.813, 3.505, 23.639], [0.5, 1.516, 19.548], [9.29, 9.454, 11.712], [3.32, 8.301, 12.786], [6.113, 5.38, 14.581], [1.514, 7.59, 15.265], [6.189, 9.401, 16.345], [1.569, 5.177, 17.928], [3.397, 9.376, 17.597], [7.47, 8.465, 15.419], [4.95, 0.395, 15.746], [9.877, 8.7, 15.297], [8.883, 6.329, 15.614], [10.164, 4.759, 11.628], [7.946, 0.417, 16.292], [10.287, 2.426, 15.685], [2.947, 6.909, 16.962], [8.784, 3.882, 12.329], [8.363, 0.013, 18.188], [5.098, 1.437, 14.22], [0.976, 4.944, 14.832], [8.384, 1.766, 15.166], [2.324, 3.741, 14.539], [3.995, 0.426, 13.208], [5.228, 7.816, 16.278]]}, "notes_on_the_results": {"known_limit": "Where our DFT code holds a lanthanide's 4f shell in the core, it uses pslibrary's PAW files with an added f projector. That projector was set by agreement with VASP, so a repeat in VASP isn't wholly independent. "}, "run_times": ["melt and quench of 2 cells with the learned potential PET-MAD, 64 runs (167 atoms): 2,218 to 6,392 s each on 4 vCPUs (AMD EPYC, Intel Xeon).", "r²SCAN relaxation in our DFT code, 128 runs (167 atoms): 130 to 1,013 s each on 16 vCPUs (AMD EPYC, Intel Xeon).", "HSE06 single point in our DFT code, 4 runs (167 atoms): 500 to 757 s each on 16 vCPUs (AMD EPYC)."]}